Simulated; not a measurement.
{"formula": "Sr2CuReN4", "space_group": "P2_1/m", "property": "electric field gradients and quadrupole couplings", "method": {"name": "r²SCAN", "program": "dft", "known_error": "In our tests on 74 crystals, 83 quadrupole couplings of various elements lay typically 10% from the measured ones, and within 25% four times in five, though small ones can be far off."}, "notes": ["The gradients are for atoms at rest. Vzz is the tensor's principal value of largest size. A coupling is the size of eQVzz/h, for the isotope's tabulated quadrupole moment Q (Stone, IAEA, INDC(NDS)-0833, 2021). A site's number counts its element's sites in the structure's order. The gradients are calculated with harder PAW data than usual, which can change the gradients at elements other than Re by about a tenth.", "Spin–orbit coupling is left out, which can move the gradients at and beside Re. In our tests it moved some heavy elements' by next to nothing, and Bi's in Bi₂Se₃ by over half."], "caution": "Some of these results are doubtful; see the notes after them.", "values": {"sites": {"Sr1": {"Vzz_1e21_V_per_m2": -2.18, "asymmetry": 0.61, "isotope": "87Sr", "quadrupole_coupling_size_MHz": 16.1, "highest_NQR_line_MHz": 2.6}, "Sr2": {"Vzz_1e21_V_per_m2": -5.29, "asymmetry": 0.58, "isotope": "87Sr", "quadrupole_coupling_size_MHz": 39.0, "highest_NQR_line_MHz": 6.32}, "Cu": {"Vzz_1e21_V_per_m2": 14.4, "asymmetry": 0.06, "isotope": "63Cu", "quadrupole_coupling_size_MHz": 76.6, "highest_NQR_line_MHz": 38.3}, "Re": {"Vzz_1e21_V_per_m2": -4.24, "asymmetry": 0.63, "Vzz_axis": "at 67° to its shortest bond (to N)", "isotope": "187Re", "quadrupole_coupling_size_MHz": 199, "highest_NQR_line_MHz": 55.9}, "N1": {"Vzz_1e21_V_per_m2": 1.8, "asymmetry": 0.98, "isotope": "14N", "quadrupole_coupling_size_MHz": 0.89, "highest_NQR_line_MHz": 0.885}, "N2": {"Vzz_1e21_V_per_m2": -0.85, "asymmetry": 0.94, "isotope": "14N", "quadrupole_coupling_size_MHz": 0.422, "highest_NQR_line_MHz": 0.415}, "N3": {"Vzz_1e21_V_per_m2": -1.57, "asymmetry": 0.45, "isotope": "14N", "quadrupole_coupling_size_MHz": 0.775, "highest_NQR_line_MHz": 0.668}}}, "structure": {"cell": {"a": 6.254, "b": 5.833, "c": 7.124, "beta": 109.11}, "sites": [["Sr", "2e", 0.1844, 0.25, 0.4177], ["Sr", "2e", 0.2683, 0.25, 0.9412], ["Cu", "2e", 0.6625, 0.25, 0.3762], ["Re", "2e", 0.7179, 0.25, 0.7964], ["N", "2e", 0.8964, 0.25, 0.0513], ["N", "2e", 0.9001, 0.25, 0.6319], ["N", "4f", 0.4674, 0.5031, 0.2497]], "relaxed_in": "r²SCAN", "starting_structure": "a guess, made by putting other elements into another crystal's structure, and relaxing or resizing it with learned potentials"}, "ground_state": {"method": "r²SCAN", "program": "dft", "energy_above_hull_meV_per_atom": 0, "magnetic_order": "none"}, "notes_on_the_results": {"notes": ["By Löwdin's projections, Re's d orbitals hold 5.10 electrons, and dxy + dx²−y² − (dxz + dyz)/2 − dz² is +0.02, with z along the axis of Vzz. These counts move charge from anions to cations, so they compare only between sites with like neighbours, and to about 0.03 electron. A positive imbalance makes Vzz more positive, but uneven p orbitals, which aren't counted, often outweigh it.", "Where the asymmetry is near 1, Vzz's sign and axis say little.", "The remaining notes are on the crystal's structure and ground state.", "At its size, the gap in r²SCAN is typically 20 to 40% too narrow, by our tests, and can be under half the real one."]}, "run_times": {"this_property": ["r²SCAN single point with electric field gradients (16 atoms, 160 k-points, 800 eV cutoff): 17 s on 16 vCPUs (AMD EPYC).", "r²SCAN single point (16 atoms, 160 k-points): 24 s on 16 vCPUs (Intel Xeon).", "Together these used 11 vCPU-minutes."]}}